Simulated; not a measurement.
{"subject": "Diffusion of one Ta adatom on bare α-quartz SiO₂(0001), closed by siloxane bridges", "series": ["Adatoms on bare α-quartz SiO₂(0001), closed by siloxane bridges, in which the adatom changes", "Ta adatoms on bare faces of compounds and semiconductors, in which the substrate changes"], "substrate": "The cell has H₁₄O₇₇Si₃₅ and one adatom, in 12.88 × 12.88 Å at 120°, and is 23.4 Å high. The slab was cut from the bulk crystal, with five planes of Si. Its lowest layers are held at the bulk's places, and their cut bonds are capped with OH. Its top was annealed with the learned potential PET-MAD-S 1.6, and r²SCAN+rVV10 then chose among several forms. Its lattice constants are r²SCAN+rVV10's. Its highest filled level lies at its back. The clean slab was relaxed in each semilocal method, also from one random shake, which found nothing lower by over 0.02 eV.", "method": {"r²SCAN+rVV10": "Plane-wave PAW in the DFT code, with a cutoff of 570 eV (the middle of a smooth one), 2 × 2 k-points centred on Γ, Gaussian smearing of 0.01 eV extrapolated to zero, and a dipole correction. Spin is collinear, with a free moment. Each site and saddle is converged to 0.03 eV/Å on DFT's own forces, and each saddle's DFT curvature along its path is negative or nearly zero, unless a doubt says otherwise. Forces had an SCF tolerance of 1e-6 eV an atom, which is looser than the default. Each energy had the default, and the program's search for lower electronic states.", "rev-vdW-DF2": "Converged in the same way in the same cell, with a cutoff of 510 eV. r²SCAN+rVV10's points didn't give its barriers, so it had a search of its own, from those paths.", "PBEsol": "Converged in the same way in the same cell, with a cutoff of 510 eV. Its points began at r²SCAN+rVV10's, and it had no search of its own for other sites or paths.", "HSE06+D3(BJ)": "Single points on r²SCAN+rVV10's structures, at 510 eV, with the search for lower electronic states. D3 has its published weights, under which its coefficients can jump along a path, so the barriers are HSE06's without it. Only each route's highest saddle was repeated.", "search": "The learned potential PET-MAD-S v1.6.0 and then PET-OMat-S v1.0.0, corrected to this case's 436 r²SCAN+rVV10 points, proposed the structures. From 18 unlike places it found 25 sites and traced 68 paths between sites. Exchange with the surface's atoms isn't covered. Every energy here is DFT's, but which sites a saddle joins, and the stability of each point in other directions, rest on that corrected potential. Routes that stop at a minimum beneath the surface weren't sought.", "left_out": "The energies have no zero-point or thermal part, and no spin–orbit coupling. The cell is neutral, and the surface has no defects but those named."}, "known_errors": ["Against 87 measured barriers on flat faces, mostly of metals, r²SCAN+rVV10's median error is 26% (0.08 eV), more often too high than too low, which misses our mark of 20%. Between cases that share an adatom or a substrate and differ by over 0.1 eV, it has the right order in 169 of 186 pairs, with a mean error of 47% of the mean difference. The measurements have errors too, and those of different laboratories sometimes differ severalfold. Only 9 of them aren't on metals (Ge(001), Si(001), TiO2(110), graphene), and there the median error is 31% (0.09 eV), or 26% in PBEsol.", "Against 26 measured adsorption energies of metal atoms, nearly all on metals, r²SCAN+rVV10's median error is 26% (0.53 eV; always guessing the measured median gives 15%), and it binds too strongly in 21. That misses our mark of 10%.", "A harder search from other starts, begun on another potential, was made for 19 random cases of this sort (4 slower ones, on the less symmetric faces above all, had not ended, and may do worse). It changed 1 of 18 barriers by over 0.03 eV (+0.12 eV), and 3 more had a value in only one of the searches. Rearranged structures are only met by chance, and it met one over 0.1 eV below the usual search's lowest in 4 of those cases. In one its lowest site was 0.1 eV (3%) lower.", "Thicker or wider slabs of this sort weren't tried with an adatom."], "meanings": "An adsorption energy is from the clean slab and the free atom, and is negative where the atom binds. A barrier for hopping is the highest saddle on the lowest route that was found from the adatom's lowest site to a copy of it, less that site's energy. A structure counts as rearranged, and not as a site, if an atom of the slab has left its place, or if the adatom lies over 2 Å below where it would touch the slab from above (by covalent radii).", "doubts": ["Some of these results are doubtful; see the notes after them."], "energies_eV": {"barrier for hopping, in the easiest direction": {"r²SCAN+rVV10": 0.178, "PBEsol": 0.209, "HSE06": 0.0}, "adsorption energy": {"r²SCAN+rVV10": -0.338, "rev-vdW-DF2": -0.248, "PBEsol": -0.257, "HSE06+D3(BJ)": -0.366}, "adsorption energy in the rearranged structure": {"r²SCAN+rVV10": -2.831}}, "not_found": ["rev-vdW-DF2 has no barrier for hopping in the easiest direction, as its search ended with no route whose site and highest saddle it had both matched to converged ones."], "agreement_between_methods": ["The barrier for hopping spans 0.209 eV among these 3 methods, or 162% of their mean size.", "The adsorption energy spans 0.118 eV among these 4 methods, or 39% of their mean size.", "They agree on the sign of each energy that more than one of them gives."], "rates_per_second": {"about": "At 25, 100, 250 and 400 °C, for crossing one copy of that saddle from the site that its barrier counts from, by transition-state theory with no tunnelling or recrossing. The prefactors haven't been checked against measurements, and an error of 0.1 eV in a barrier changes a rate 49-fold at 25 °C and 5.6-fold at 400 °C.", "hopping, in the easiest direction": {"prefactor": "6.2e12, 7.8e12, 1.1e13, 1.4e13 (assumed to be kT/h, so these rates may be tenfold off or more)", "note": "The barrier is under 3 kT from 25 °C in HSE06. The motion is then no longer by separate hops, and the rate is only a scale.", "r²SCAN+rVV10": "6.1e9, 3.1e10, 2.1e11, 6.5e11", "PBEsol": "1.8e9, 1.2e10, 1.1e11, 3.8e11", "HSE06": "6.2e12, 7.8e12, 1.1e13, 1.4e13", "fastest_over_slowest": "3.4e3, 6.6e2, 1.0e2, 37"}}, "routes_in_r²SCAN+rVV10": {"barrier for hopping, in the easiest direction": "Routes of this height span the whole plane. On the corrected potential one of them has 4 moves, of 1.8, 0.4, 3.0 and 1.1 Å, and advances by (3.7, 3.2) Å."}, "sites_and_saddles_in_r²SCAN+rVV10": {"lowest site": {"nearest_neighbours_A": "1 O at 2.40", "height_over_the_clean_slab's_outermost_atom_A": 2.38, "most_displaced_atom_of_the_slab": "Si, by 0.03 Å", "adatom's_Bader_charge_e": 0.1, "adatom's_Hirshfeld_moment_muB": 2.86, "cell's_moment_muB": 3.0, "highest_filled_and_lowest_empty_level_at_the_sampled_k_points_from_the_vacuum_eV": {"r²SCAN+rVV10": [-4.21, -2.87], "HSE06+D3(BJ)": [-4.33, -2.46]}, "atoms_around_the_adatom_A": "Ta 0.00 0.00 0.00; O 0.04 -0.42 -2.36; Si 1.52 -0.71 -3.00; Si -1.25 -1.20 -3.02; O -2.59 -0.54 -2.47; O 2.55 0.45 -2.62; O 1.11 2.65 -2.47; O 2.02 -2.13 -2.46; O -2.06 2.04 -2.61; O -1.14 -2.74 -2.61"}, "saddle of the hop": {"energy_over_the_lowest_site_eV": 0.178, "nearest_neighbours_A": "1 O at 3.33, 1 O at 3.40, 1 Si at 3.83, 1 O at 3.98, 1 Si at 4.15", "height_over_the_clean_slab's_outermost_atom_A": 3.03, "most_displaced_atom_of_the_slab": "O, by 0.01 Å", "adatom's_Bader_charge_e": 0.07, "adatom's_Hirshfeld_moment_muB": 2.94, "cell's_moment_muB": 3.0, "highest_filled_and_lowest_empty_level_at_the_sampled_k_points_from_the_vacuum_eV": {"r²SCAN+rVV10": [-4.58, -3.36], "HSE06+D3(BJ)": [-4.72, -2.68]}, "adatom's_rough_share_of_the_motion_along_the_path": 0.97, "atoms_around_the_adatom_A": "Ta 0.00 0.00 0.00; O -1.11 -0.38 -3.11; O 1.50 -0.27 -3.04; Si 0.24 -1.04 -3.68; O -0.60 2.19 -3.27; Si -1.64 1.04 -3.67; O 0.32 -2.59 -3.27"}, "rearranged structure": {"energy_over_the_lowest_site_eV": -2.492, "nearest_neighbours_A": "1 O at 1.71", "height_over_the_clean_slab's_outermost_atom_A": 0.57, "most_displaced_atom_of_the_slab": "O, by 2.35 Å, with its neighbours 1 Ta at 1.71 Å", "adatom's_Bader_charge_e": 1.71, "adatom's_Hirshfeld_moment_muB": 0.73, "cell's_moment_muB": 1.0, "highest_filled_and_lowest_empty_level_at_the_sampled_k_points_from_the_vacuum_eV": {"r²SCAN+rVV10": [-5.08, -3.38]}, "atoms_around_the_adatom_A": "Ta 0.00 0.00 0.00; O 0.51 0.29 1.60; O -0.01 -2.19 -0.68; O -2.18 0.31 -0.81; Si 2.20 0.02 -1.20; Si 0.26 2.25 -1.09; O -1.26 2.90 -0.77; Si 1.49 -2.59 -1.34; O 2.71 -1.59 -1.12; Si -2.39 1.91 -1.31; O -2.58 -2.22 -0.58; O 0.20 2.14 -2.76; Si -1.35 -2.99 -1.24; Si -3.25 -0.89 -1.20; O 3.45 0.85 -0.55; O 2.24 0.33 -2.85; O 1.37 3.39 -0.76; O 1.20 -2.72 -2.92"}}, "in_the_other_searches": {"rev-vdW-DF2": {"lowest site": {"nearest_neighbours_A": "1 O at 2.42", "size_of_the_adatom's_moment_muB": 2.86}}}, "clean_surface": {"band_edges_on_a_Γ_centred_3x3_mesh_from_the_vacuum_eV": {"r²SCAN+rVV10": [-8.75, -2.25], "HSE06+D3(BJ)": [-9.68, -1.99]}, "the_same_at_the_k_points_of_the_adatom's_runs,_which_can_miss_the_edges": {"r²SCAN+rVV10": [-8.75, -2.25], "HSE06+D3(BJ)": [-9.68, -1.99]}}, "free_atom": {"moment_muB": {"r²SCAN+rVV10": 3.0, "rev-vdW-DF2": 3.0, "PBEsol": 3.0, "HSE06+D3(BJ)": 3.0}}, "notes_on_the_results": {"doubts": ["The search in r²SCAN+rVV10 ended with a site or path that DFT hadn't converged and that might change a barrier.", "The search in rev-vdW-DF2 stopped at its limit of paths or time, with rival routes untraced, so a barrier may be too high, and the direction that is called the easiest is only the easiest that was found.", "In r²SCAN+rVV10 the routes are those of an earlier round of the search. The last round's corrected potential lost one of them, or put its site or top at a point that DFT hadn't converged, within 0.1 eV.", "The search met a structure in which the atom has gone beneath the surface, or displaced or reacted with its atoms, and which is 2.49 eV lower in r²SCAN+rVV10 and 2.94 eV lower in rev-vdW-DF2. So any barriers are those of a metastable adatom, and the barrier to that structure, which wasn't calculated, may be lower."]}, "run_times": ["r²SCAN+rVV10 relaxation of a clean slab (126 atoms): 133 s on 16 vCPUs (AMD EPYC).", "search for sites and paths on the learned potential PET-MAD-S v1.6.0 (127 atoms): 3,071 s on 16 vCPUs (AMD EPYC).", "r²SCAN+rVV10 single points that steer the search in the DFT code, 44 runs (127 atoms): 328 to 2,349 s each on 16 vCPUs (AMD EPYC, AMD EPYC 9755, Intel Xeon, Intel Xeon 6975P-C, Intel Xeon Platinum 8375C).", "search for sites and paths on the learned potential PET-OMat-S v1.0.0, corrected to the DFT points so far, 21 runs (127 atoms): 1,821 to 10,795 s each on 16 vCPUs (AMD EPYC, Intel Xeon).", "r²SCAN+rVV10 points that settle a minimum, and its search for lower states, in the DFT code, 2 runs (127 atoms): 794 to 2,611 s each on 16 vCPUs (AMD EPYC 9755, Intel Xeon).", "r²SCAN+rVV10 points that settle a saddle, and its search for lower states, in the DFT code, 13 runs (127 atoms): 895 to 16,161 s each on 16 vCPUs (AMD EPYC, Intel Xeon).", "r²SCAN+rVV10 single points that steer the search in the DFT code, 16 runs (127 atoms): 20 to 46 s each on one H100.", "r²SCAN+rVV10 points that settle a saddle, and its search for lower states, in the DFT code, 25 runs (127 atoms): 56 to 434 s each on one H100.", "r²SCAN+rVV10 single point of a clean slab, with the search for lower states, in the DFT code (126 atoms): 94 s on 16 vCPUs (AMD EPYC).", "r²SCAN+rVV10 states of a free atom in the DFT code (1 atoms): 64 s on 8 vCPUs (AMD EPYC).", "r²SCAN+rVV10 single point of a clean slab, for its band edges, in the DFT code (126 atoms): 9 s on one H200.", "r²SCAN+rVV10 single points for the adatom's vibrations in the DFT code, 2 runs (127 atoms): 33 to 51 s each on one H100.", "rev-vdW-DF2 relaxation of a clean slab, 2 runs (126 atoms): 51 to 111 s each on 16 vCPUs (AMD EPYC).", "rev-vdW-DF2 single point of a clean slab, with the search for lower states, in the DFT code (126 atoms): 117 s on 16 vCPUs (AMD EPYC).", "rev-vdW-DF2 states of a free atom in the DFT code (1 atoms): 44 s on 8 vCPUs (AMD EPYC).", "rev-vdW-DF2 points that settle a minimum, and its search for lower states, in the DFT code, 4 runs (127 atoms): 48 to 118 s each on one H100.", "rev-vdW-DF2 points that settle a saddle, and its search for lower states, in the DFT code, 44 runs (127 atoms): 43 to 484 s each on one H100.", "rev-vdW-DF2 single points that steer the search in the DFT code, 55 runs (127 atoms): 13 to 47 s each on one H100.", "PBEsol relaxation of a clean slab, 2 runs (126 atoms): 35 to 86 s each on 16 vCPUs (AMD EPYC).", "PBEsol single point of a clean slab, with the search for lower states, in the DFT code (126 atoms): 106 s on 16 vCPUs (AMD EPYC).", "PBEsol states of a free atom in the DFT code (1 atoms): 22 s on 8 vCPUs (AMD EPYC).", "PBEsol points that settle a minimum, and its search for lower states, in the DFT code (127 atoms): 56 s on one H100.", "PBEsol points that settle a saddle, and its search for lower states, in the DFT code (127 atoms): 78 s on one H100.", "HSE06+D3(BJ) single point of a clean slab, with the search for lower states, in the DFT code (126 atoms): 33 s on one H200.", "HSE06+D3(BJ) states of a free atom in the DFT code (1 atoms): 63 s on 8 vCPUs (AMD EPYC).", "HSE06+D3(BJ) single point of a clean slab, for its band edges, in the DFT code (126 atoms): 13 s on one H100.", "HSE06+D3(BJ) single points, with the search for lower states, in the DFT code (127 atoms): 285 s on one H100."]}